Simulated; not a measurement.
{"material": "amorphous SiO₂/largely crystalline HfO₂ with an oxide layer of 75% Pa and 25% B", "family": "dipole layers between amorphous silica and largely crystalline hafnia", "design": {"dopant": "B", "codopant": "Pa", "share": 75}, "added_cations_1e14_per_cm2": {"B": 1.81, "Pa": 5.44}, "method": "Learned potentials made this structure. NEP89 quenched the two films, and PET-MAD relaxed them, and then, with every mass set to 25 u, melted the middle of the stack at 5000 K, held it at 3200 K for 4.5 ps, cooled it to 1400 K in 9 ps and then to 100 K, and relaxed it. r²SCAN at 500 eV (PAW, Γ point, dipole correction) then relaxed it for up to 12 steps, towards 0.12 eV/Å. Atoms tagged 0 stayed where the potentials put them, and those tagged 2 moved as one body. The undoped stacks' and crystalline oxides' values were calculated beforehand in the DFT code, with the same PAW files. A threshold shift is the vacuum step of a blank, which is the same stack with a layer of HfO₂, less this stack's.", "check_against_measurements": "This method missed its check: for six elements, differences between mean shifts were 0.32 V off, where 0.25 was allowed and predicting no change gives 0.44. That supports a large change's direction, and not its size. The other quantities are unchecked. No measured shift was compared for B. No measured shift was compared for Pa.", "limits": "There is no silicon channel, gate metal or fixed charge, and the layer was put at the interface by hand. The potentials have no explicit long-range electrostatics. PET-MAD's energies favour large dipoles more than r²SCAN's do, so it probably exaggerates differences between layers. The slab's free faces can set its gap. The melt's height is fixed by an assumed volume for each oxide, which the added thickness mostly repeats.", "note": "This is one small glass. Its step scatters from glass to glass by 0.6 to 1.2 V, depending on the layer, so only the mean of many is a prediction. A state's shares are as the DFT code divides it among the atoms, and another division would give other shares.", "zero_of_the_shifts": "The blank only adds HfO₂ to HfO₂, which should shift nothing, yet its vacuum step lies 0.26 ± 0.05 V from that of the stack with no layer, for an unknown cause. So the zero of these shifts is unsure by about that much, and those from the blank were mostly more negative than the measured ones. This layer's mean shift is negative from the blank and positive from the stack with no layer, so the calculation doesn't show which way it moves a threshold.", "threshold_shift_of_all_cells_V": {"mean": -0.244, "standard_error": 0.064, "cells": 126, "mean_from_the_stack_with_no_layer": 0.022}, "r2SCAN": {"vacuum_step_hafnia_less_silica_eV": -1.445, "slab_gap_eV": 3.191, "highest_filled_state_shares": {"Si": 0.01, "O": 0.92, "Hf": 0.01, "B": 0.01, "Pa": 0.05}, "lowest_empty_state_shares": {"Si": 0.0, "O": 0.13, "Hf": 0.01, "B": 0.0, "Pa": 0.86}, "threshold_shift_V": 0.205, "largest_force_left_eV_per_angstrom": 0.085, "dopants": {"B": {"effective_coordination_number": 2.99, "oxygen_bond_angstrom": 1.368, "share_of_its_oxygens_on_Si": 0.4, "share_of_its_oxygens_on_Hf": 0.0}, "Pa": {"effective_coordination_number": 5.84, "oxygen_bond_angstrom": 2.194, "share_of_its_oxygens_on_Si": 0.17, "share_of_its_oxygens_on_Hf": 0.67}}, "Si_O_Si_bridges": 44, "oxygens_on_one_Si": 8, "O_O_bonds": 0}, "structure_from_the_learned_potentials": {"cell_angstrom": [10.5, 10.5, 29.0], "elements": "Si Si O O O O Si Si O Si Si Si O O Si O O O O O Si Si Si O Si Si O O Si Si O Si O O O O O Si Si O O O O O O O O O O O Si O Si O O O Si O O O Si O O O O O O O O Si Si O O O O O Hf Hf Hf O O O Hf O O O O O Hf O Hf O Hf O O O O Hf O O Hf O Hf Hf Hf O O Hf Hf O Hf O O O O O Hf O O O O O Hf Hf Hf O Hf O Hf O O O O O O Hf O O O O O Hf O Hf O B O O O O Pa Pa O Pa O O O O O O O O O B Pa O O O Pa Pa", "tags": "11101110100010000010101010011111000100001110011001001010010111100110010111211111121212222121212112221222111211222212111221212112221111222222112111111111111111111111111111", "positions_angstrom": [[1.778, 6.714, 10.733], [8.176, 1.031, 9.045], [2.065, 5.692, 9.485], [2.651, 1.291, 7.078], [6.119, 4.309, 18.171], [10.052, 8.97, 11.171], [3.167, 8.474, 12.584], [8.625, 1.405, 5.968], [8.552, 7.004, 11.99], [2.862, 2.906, 7.008], [1.826, 6.92, 8.361], [10.411, 3.842, 5.919], [4.379, 8.416, 13.671], [6.499, 3.457, 7.242], [7.624, 4.631, 7.286], [4.256, 3.054, 6.087], [7.015, 5.874, 6.462], [8.949, 10.359, 5.546], [7.82, 10.248, 14.195], [7.37, 8.236, 5.42], [0.145, 10.421, 10.718], [3.783, 0.12, 7.115], [2.93, 3.056, 10.027], [3.461, 9.398, 6.084], [8.516, 8.435, 11.287], [7.291, 8.768, 8.626], [8.755, 1.414, 7.611], [1.451, 5.329, 14.349], [9.558, 5.744, 11.988], [7.9, 3.975, 10.181], [0.529, 0.816, 12.014], [3.894, 3.328, 12.684], [2.096, 7.242, 5.215], [6.136, 8.044, 7.736], [7.091, 1.838, 5.482], [3.998, 4.477, 13.818], [9.135, 4.276, 6.831], [0.604, 6.722, 5.702], [6.324, 7.329, 6.272], [3.176, 3.6, 8.467], [2.607, 2.354, 12.934], [1.44, 10.459, 9.765], [7.757, 2.44, 9.682], [7.843, 4.937, 8.849], [9.776, 2.42, 5.336], [7.674, 8.028, 9.963], [1.469, 7.925, 9.592], [1.421, 3.504, 6.501], [3.222, 7.095, 7.538], [9.22, 4.547, 10.95], [3.409, 7.758, 6.06], [8.639, 8.682, 7.667], [6.801, 2.8, 12.639], [4.869, 7.239, 5.551], [3.359, 9.654, 11.404], [10.0, 7.893, 5.437], [8.78, 8.806, 6.018], [3.508, 1.518, 10.105], [7.026, 10.352, 8.874], [6.831, 3.886, 11.415], [1.141, 2.31, 12.213], [7.389, 3.526, 13.964], [1.41, 2.962, 10.703], [5.224, 0.85, 6.891], [3.758, 9.966, 8.576], [0.133, 2.989, 13.29], [3.792, 3.883, 11.142], [0.204, 5.249, 5.082], [0.657, 6.54, 7.32], [3.049, 10.459, 9.996], [5.748, 2.313, 6.37], [9.399, 0.526, 9.924], [3.538, 2.759, 19.946], [3.637, 9.733, 19.78], [7.878, 2.625, 23.913], [2.258, 6.454, 16.411], [4.827, 7.878, 19.737], [4.775, 4.441, 19.723], [2.169, 6.165, 18.538], [3.542, 7.858, 18.086], [8.902, 2.587, 20.092], [2.628, 6.13, 23.907], [10.06, 7.946, 19.802], [10.319, 2.628, 23.856], [7.627, 9.585, 11.963], [7.88, 6.124, 23.908], [2.621, 9.629, 23.91], [10.273, 7.881, 21.899], [9.024, 7.877, 23.486], [8.687, 8.029, 18.108], [6.437, 9.625, 22.385], [0.907, 7.799, 18.325], [9.025, 0.874, 23.488], [0.929, 2.632, 20.188], [7.55, 4.372, 22.096], [0.925, 6.16, 20.287], [6.199, 9.491, 20.176], [3.771, 0.876, 23.486], [5.023, 0.875, 21.901], [7.552, 0.873, 22.1], [2.065, 2.784, 18.394], [5.024, 7.874, 21.899], [3.771, 7.878, 23.483], [3.774, 4.377, 23.487], [7.418, 9.639, 18.494], [6.106, 7.792, 18.089], [8.885, 9.625, 20.037], [1.188, 6.13, 22.38], [5.113, 1.01, 16.627], [6.159, 6.125, 20.165], [6.438, 6.124, 22.385], [7.551, 7.876, 22.098], [5.023, 4.375, 21.903], [10.275, 0.876, 21.9], [0.902, 9.652, 20.187], [10.32, 6.129, 23.853], [2.939, 4.716, 15.578], [6.884, 2.331, 16.538], [0.902, 4.492, 18.404], [2.301, 7.88, 22.091], [2.302, 0.879, 22.094], [8.922, 6.128, 19.919], [6.436, 2.622, 22.386], [7.463, 2.559, 18.609], [1.185, 9.63, 22.38], [6.131, 2.701, 20.247], [4.581, 1.02, 19.889], [10.315, 9.63, 23.855], [1.188, 2.628, 22.382], [2.626, 2.629, 23.911], [6.398, 9.873, 16.584], [8.568, 0.843, 18.254], [7.479, 5.549, 16.118], [3.639, 6.146, 19.973], [5.062, 9.625, 23.853], [9.024, 4.374, 23.483], [5.068, 2.625, 23.859], [5.07, 6.129, 23.859], [7.873, 9.625, 23.918], [2.302, 4.378, 22.096], [4.397, 2.806, 15.844], [10.033, 4.343, 19.835], [10.274, 4.374, 21.897], [10.048, 0.838, 19.765], [7.002, 8.067, 14.777], [7.671, 0.093, 12.89], [3.023, 7.117, 11.666], [3.392, 4.448, 17.975], [0.555, 6.253, 11.659], [9.341, 8.481, 14.721], [5.131, 8.183, 15.713], [6.076, 4.113, 15.61], [9.446, 5.373, 13.548], [7.616, 6.097, 18.18], [0.926, 1.0, 18.206], [4.785, 5.939, 15.831], [1.495, 3.358, 16.173], [5.239, 2.426, 12.885], [3.88, 9.915, 16.141], [8.726, 4.171, 18.158], [1.214, 9.297, 16.235], [1.808, 8.464, 13.509], [10.102, 5.934, 16.142], [8.068, 8.911, 14.577], [2.204, 9.641, 17.977], [7.55, 1.378, 12.43], [3.525, 1.223, 17.958], [5.986, 0.938, 18.48], [0.716, 7.505, 15.113], [10.238, 4.159, 15.022]]}, "structure_after_r2SCAN": {"cell_angstrom": [10.5, 10.5, 29.0], "elements": "Si Si O O O O Si Si O Si Si Si O O Si O O O O O Si Si Si O Si Si O O Si Si O Si O O O O O Si Si O O O O O O O O O O O Si O Si O O O Si O O O Si O O O O O O O O Si Si O O O O O Hf Hf Hf O O O Hf O O O O O Hf O Hf O Hf O O O O Hf O O Hf O Hf Hf Hf O O Hf Hf O Hf O O O O O Hf O O O O O Hf Hf Hf O Hf O Hf O O O O O O Hf O O O O O Hf O Hf O B O O O O Pa Pa O Pa O O O O O O O O O B Pa O O O Pa Pa", "tags": "11101110100010000010101010011111000100001110011001001010010111100110010111211111121212222121212112221222111211222212111221212112221111222222112111111111111111111111111111", "positions_angstrom": [[1.798, 6.75, 10.71], [8.171, 1.041, 9.046], [2.086, 5.705, 9.484], [2.651, 1.291, 7.078], [6.092, 4.745, 17.936], [10.054, 9.042, 11.193], [3.155, 8.553, 12.508], [8.625, 1.405, 5.968], [8.568, 7.041, 11.962], [2.862, 2.906, 7.008], [1.826, 6.92, 8.361], [10.411, 3.842, 5.919], [4.32, 8.551, 13.644], [6.499, 3.457, 7.242], [7.624, 4.631, 7.286], [4.256, 3.054, 6.087], [7.015, 5.874, 6.462], [8.949, 10.359, 5.546], [7.822, 10.464, 14.12], [7.37, 8.236, 5.42], [0.154, 10.491, 10.736], [3.783, 0.12, 7.115], [2.964, 3.083, 10.021], [3.461, 9.398, 6.084], [8.524, 8.482, 11.278], [7.291, 8.768, 8.626], [8.755, 1.414, 7.611], [1.427, 5.493, 14.286], [9.569, 5.782, 11.942], [7.893, 3.986, 10.161], [0.578, 0.89, 12.027], [3.93, 3.47, 12.67], [2.096, 7.242, 5.215], [6.136, 8.044, 7.736], [7.091, 1.838, 5.482], [4.021, 4.724, 13.691], [9.135, 4.276, 6.831], [0.604, 6.722, 5.702], [6.324, 7.329, 6.272], [3.176, 3.6, 8.467], [2.677, 2.46, 12.947], [1.438, 10.505, 9.767], [7.74, 2.46, 9.658], [7.843, 4.937, 8.849], [9.776, 2.42, 5.336], [7.689, 8.045, 9.965], [1.465, 7.949, 9.573], [1.421, 3.504, 6.501], [3.222, 7.095, 7.538], [9.204, 4.545, 10.962], [3.409, 7.758, 6.06], [8.639, 8.682, 7.667], [6.841, 2.888, 12.586], [4.869, 7.239, 5.551], [3.399, 9.708, 11.352], [10.0, 7.893, 5.437], [8.78, 8.806, 6.018], [3.533, 1.548, 10.09], [7.026, 10.352, 8.874], [6.774, 3.944, 11.346], [1.2, 2.384, 12.228], [7.539, 3.631, 13.839], [1.458, 3.022, 10.717], [5.224, 0.85, 6.891], [3.758, 9.966, 8.576], [0.209, 3.111, 13.283], [3.861, 3.917, 11.103], [0.204, 5.249, 5.082], [0.657, 6.54, 7.32], [3.051, 10.501, 9.964], [5.748, 2.313, 6.37], [9.404, 0.592, 9.948], [3.508, 3.207, 19.741], [3.603, 10.157, 19.559], [7.847, 3.081, 23.679], [2.307, 6.854, 16.197], [4.769, 8.338, 19.52], [4.745, 4.882, 19.496], [2.137, 6.604, 18.334], [3.502, 8.315, 17.845], [8.849, 3.006, 19.888], [2.597, 6.585, 23.673], [10.018, 8.376, 19.558], [10.288, 3.084, 23.622], [7.619, 9.62, 11.957], [7.849, 6.579, 23.674], [2.59, 10.084, 23.676], [10.242, 8.336, 21.665], [8.993, 8.333, 23.252], [8.62, 8.446, 17.897], [6.406, 10.08, 22.152], [0.864, 8.224, 18.06], [8.994, 1.33, 23.254], [0.879, 3.069, 19.975], [7.519, 4.827, 21.862], [0.893, 6.627, 20.056], [6.163, 9.929, 19.956], [3.74, 1.332, 23.252], [4.992, 1.331, 21.667], [7.522, 1.328, 21.866], [2.03, 3.201, 18.206], [4.993, 8.33, 21.665], [3.74, 8.334, 23.249], [3.743, 4.833, 23.253], [7.374, 10.072, 18.279], [6.052, 8.203, 17.877], [8.845, 10.061, 19.813], [1.157, 6.586, 22.146], [5.056, 1.426, 16.442], [6.147, 6.56, 19.916], [6.407, 6.58, 22.151], [7.52, 8.332, 21.864], [4.992, 4.831, 21.669], [10.244, 1.332, 21.666], [0.871, 10.093, 19.91], [10.289, 6.585, 23.619], [3.006, 5.039, 15.491], [6.83, 2.726, 16.341], [0.878, 4.925, 18.199], [2.27, 8.336, 21.858], [2.272, 1.335, 21.86], [8.902, 6.561, 19.64], [6.406, 3.078, 22.152], [7.409, 2.995, 18.402], [1.154, 10.085, 22.146], [6.086, 3.154, 20.024], [4.525, 1.457, 19.684], [10.284, 10.085, 23.621], [1.157, 3.084, 22.148], [2.595, 3.084, 23.678], [6.325, 10.284, 16.407], [8.504, 1.276, 18.035], [7.543, 5.809, 15.918], [3.608, 6.601, 19.759], [5.031, 10.08, 23.619], [8.994, 4.829, 23.249], [5.037, 3.08, 23.626], [5.039, 6.584, 23.625], [7.842, 10.081, 23.684], [2.271, 4.834, 21.862], [4.386, 3.282, 15.786], [9.993, 4.764, 19.61], [10.243, 4.83, 21.663], [9.989, 1.28, 19.542], [6.927, 8.348, 14.808], [7.657, 0.2, 12.798], [3.049, 7.164, 11.633], [3.356, 4.899, 17.792], [0.562, 6.28, 11.607], [9.272, 8.646, 14.602], [5.027, 8.524, 15.684], [6.137, 4.467, 15.302], [9.468, 5.459, 13.512], [7.56, 6.507, 17.95], [0.847, 1.452, 17.977], [4.842, 6.247, 15.7], [1.592, 3.628, 16.094], [5.288, 2.614, 13.024], [3.841, 10.312, 15.974], [8.687, 4.58, 17.979], [1.207, 9.65, 15.989], [1.751, 8.589, 13.34], [10.152, 6.195, 16.016], [8.012, 9.13, 14.523], [2.129, 10.106, 17.744], [7.5, 1.45, 12.272], [3.445, 1.616, 17.774], [5.931, 1.374, 18.285], [0.666, 7.772, 15.015], [10.299, 4.334, 14.981]]}, "run_times": ["melt and quench of 2 cells with the learned potential PET-MAD, 64 runs (170 atoms): 2,174 to 5,826 s each on 4 vCPUs (AMD EPYC, Intel Xeon).", "r²SCAN relaxation, 128 runs (170 atoms): 224 to 2,794 s each on 16 vCPUs (AMD EPYC, Intel Xeon).", "HSE06 single point, 4 runs (170 atoms): 547 to 1,471 s each on 16 vCPUs (AMD EPYC, Intel Xeon)."]}